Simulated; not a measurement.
{"material": "amorphous Mo₇₇Si₂₃", "nominal_atomic_percent": {"Mo": 77.0, "Si": 23.0}, "how_its_cells_were_made": "The learned potential PET-MAD-S 1.6 cooled 6 melts of about 100 atoms (starting temperature 2300 to 2700 K) at 25 to 30 K/ps, with its pressure corrected to DFT's, to 45% of their starting temperature, and then to 300 K in a few ps. VASP, in r²SCAN at one k-point, without spin, then relaxed each glass's atoms and volume at 0 K. So fast a quench leaves more disorder than a real glass has, and the composition may really crystallise or unmix.", "cell": "Number 4 of 6. One cell's values scatter about the glass's.", "atoms_in_the_cell": {"Mo": 77, "Si": 23}, "structure": {"method": "A learned potential's quench, relaxed in r²SCAN by VASP.", "cubic_cell_side_angstrom": 11.504, "positions_angstrom": {"Mo": [[0.74, 0.77, 1.66], [4.85, 3.07, 6.75], [10.83, 2.02, 9.11], [0.59, 1.82, 4.59], [4.11, 6.01, 11.3], [8.65, 2.63, 10.43], [9.23, 11.19, 8.12], [1.76, 1.15, 10.34], [10.29, 8.14, 7.91], [8.7, 4.83, 3.11], [5.73, 6.77, 9.49], [6.73, 6.05, 0.92], [3.07, 3.5, 10.66], [7.56, 4.82, 5.53], [9.77, 0.41, 3.13], [4.8, 5.25, 5.19], [3.2, 8.58, 11.26], [9.63, 5.08, 0.47], [0.02, 5.5, 2.06], [3.78, 0.11, 7.55], [7.11, 11.19, 3.09], [10.32, 5.11, 9.42], [2.93, 0.24, 3.47], [0.29, 10.92, 8.54], [0.63, 8.21, 9.7], [11.02, 7.84, 0.47], [0.81, 10.32, 11.23], [1.6, 11.23, 5.99], [7.35, 3.53, 0.99], [6.81, 6.76, 3.71], [2.13, 8.89, 4.55], [3.67, 3.29, 3.7], [10.25, 0.53, 11.24], [5.84, 8.72, 11.33], [11.0, 4.79, 4.46], [4.57, 9.93, 2.83], [7.69, 2.31, 3.56], [8.58, 7.4, 10.84], [9.06, 9.28, 3.6], [3.43, 11.15, 0.56], [3.34, 6.97, 6.64], [1.77, 8.88, 7.33], [4.23, 9.85, 5.76], [6.16, 7.59, 6.52], [8.49, 9.91, 0.8], [5.48, 0.65, 5.05], [9.61, 2.65, 5.19], [9.08, 7.17, 5.12], [4.54, 8.9, 8.42], [2.14, 4.25, 5.78], [4.37, 7.24, 2.13], [9.99, 2.74, 1.95], [7.5, 8.99, 9.1], [1.29, 5.83, 10.83], [6.67, 9.35, 4.75], [8.08, 6.56, 8.03], [1.8, 9.51, 2.01], [10.82, 9.74, 5.83], [2.92, 2.1, 1.31], [0.39, 6.96, 5.7], [11.39, 7.87, 3.33], [6.42, 10.61, 7.34], [5.47, 1.64, 2.34], [8.36, 0.06, 5.52], [0.27, 3.2, 0.03], [2.62, 4.73, 1.57], [5.6, 1.73, 11.14], [6.55, 1.51, 8.42], [4.98, 10.97, 9.92], [0.96, 6.11, 7.95], [2.24, 6.08, 3.95], [5.76, 3.94, 9.75], [11.26, 3.55, 6.99], [8.34, 3.64, 7.92], [3.39, 4.75, 8.37], [1.8, 1.98, 7.57], [7.62, 11.36, 10.25]], "Si": [[9.93, 9.64, 10.08], [4.47, 7.69, 4.5], [2.97, 7.11, 9.2], [8.39, 9.14, 6.62], [7.84, 5.11, 10.16], [4.11, 2.05, 8.99], [10.86, 0.93, 6.66], [5.94, 5.2, 7.5], [1.88, 7.12, 1.49], [9.02, 7.14, 2.04], [8.06, 1.08, 1.12], [9.96, 5.6, 6.84], [7.19, 2.3, 6.05], [4.91, 3.9, 0.95], [1.0, 3.27, 2.7], [1.05, 3.85, 9.18], [6.03, 11.01, 0.86], [6.08, 4.3, 3.2], [3.14, 1.72, 5.5], [6.77, 8.67, 2.16], [2.57, 10.26, 9.43], [0.48, 10.77, 3.77], [10.81, 10.05, 1.75]]}}, "density": {"method": "The volume that VASP's r²SCAN gave after the learned potential's quench.", "known_error": "Against 31 measured amorphous metals it was 3% high on average, and its root-mean-square error in a change was 9%.", "g_per_cm3": 8.76}, "resistivity": {"method": "Calculated by the Kubo–Greenwood formula, in r²SCAN without spin, by our plane-wave PAW DFT code, at 500 eV on a shifted 3×3×3 mesh. The formula's delta function is broadened to a half-width of 0.1 eV at 1/e of its height. The conductivity is averaged over the axes. The structure is VASP's relaxed one, with no thermal motion, so the temperature enters only by the Fermi function. Spin–orbit coupling, localisation beyond the cell, and a real sample's impurities, voids and surfaces are left out.", "known_error": "It narrowly missed our bar on 93 measured amorphous metals with under 40% of Mn, Fe and Co. It was about 10% low on average, and the root-mean-square error of the logarithm was 26% (32% among films), against 53% for one constant. By a split made afterwards, the 71 that are based on transition metals give 21% against 28%, with 83% of clearly different pairs in the right order, where our bar is 85%. All ten that measure over 300 µΩ cm came out at 0.4 to 0.7 of that. Only one of the 93 held nitrogen, and none was a boride or phosphide of an early transition metal.", "cautions": ["Some of these results are doubtful; see the notes after them."], "at_300_k_microohm_cm": 145.0, "at_other_broadenings_microohm_cm": {"0.05 eV": 143.0, "0.2 eV": 141.0, "0.4 eV": 132.0}, "notes_on_the_results": {"cautions": ["In this cell, the program found no broadening at which the conductivity is level at 300 K.", "Among the checked alloys that were calculated at 100 to 200 µΩ cm, one constant did as well as this method (22%), so a small difference from another such alloy may not be real."]}}, "density_of_states": {"method": "Our sums over the same levels, in r²SCAN without spin, by our plane-wave PAW DFT code, each broadened by exp(−x²/s²) with s = 0.15 eV, and counting both spins.", "known_error": "It wasn't checked against measurements. A measured Sommerfeld coefficient is larger than the bare one, by the electrons' coupling to vibrations and spins.", "at_the_fermi_level_per_ev_and_atom": 0.67}, "run_times": ["r²SCAN ground state and Kubo–Greenwood sums in our DFT code (100 atoms): 192 s on 16 vCPUs (AMD EPYC)."]}